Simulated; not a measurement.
{"formula": "Sr4LaO(BO3)3", "space_group": "Cm", "property": "lattice thermal conductivity", "of": {"temperature_K": 300}, "method": {"name": "the phonons' Boltzmann equation with three-phonon, four-phonon and isotope scattering, and wave-like tunnelling between branches, on forces from r²SCAN", "program": "The DFT code, and phono3py 4.13, with our own scripts for the force constants, the four-phonon rates and the isotopes' scattering", "known_error": "In our test of r²SCAN near 300 K on 7 crystals with such strongly damped phonons, it was typically a factor of 1.4 from the measured value, and mostly too low. Our first tests had four-phonon rates from the quartic constants alone. With this record's method, on r²SCAN's or r²SCAN+rVV10's forces from the DFT code, 68 crystals' conductivities near 300 K lay a median of 12% above their measured values, and missed them by a factor of 1.3 on average. Most of those have no molecular ion."}, "notes": ["The crystal is taken as perfectly ordered, and any mixing of its elements on one kind of site, as in a solid solution, would usually lower the conductivity, and greatly if their masses differ widely.", "The conductivity is a mean over directions, for the perfect lattice as it is at 0 K, whether or not that survives to this temperature.", "The force constants were fitted to the forces in 142 randomly displaced supercells, with Born charges found by perturbation theory with r²SCAN.", "The strongest bonds set the cubic forces' share, which says little of a loosely held atom.", "The carriers' medians are weighted by the heat that each mode carries, and that of the free path needn't be the product of the other two. These medians follow whichever modes still carry the heat, so more scattering can raise them.", "Branches are counted from the lowest at each wavevector.", "The phonons' mesh has 390 wavevectors, and a listed mode's share of the heat is that of all its equivalent wavevectors together. The modes nearest Γ also stand for the longer waves that the mesh misses, so their shares, and those of the lowest frequencies, depend on the mesh. The four-phonon rates are sampled at random, so the lifetime and share of a mode that is scattered mostly that way can be far off.", "Tunnelling between branches is in the conductivity, and is left out of the shares of the heat and of the medians.", "An element's sites are numbered in the order in which the structure lists them.", "Wavevectors q are in the reciprocal axes of the conventional cell. After ≡ comes the shortest equivalent one.", "The remaining notes are on the crystal's structure and ground state.", "The gap in r²SCAN is typically 20 to 30% too narrow, by our tests."], "caution": "Some of these results are doubtful; see the notes after them.", "structure": {"cell": {"a": 8.447, "b": 16.645, "c": 3.819, "beta": 101.97}, "sites": [["Sr", "4b", 0, 0.1126, 0], ["Sr", "4b", 0.117, 0.3171, 0.3282], ["La", "2a", 0.3605, 0, 0.6739], ["B", "2a", 0.7344, 0, 0.3733], ["B", "4b", 0.3092, 0.1928, 0.7549], ["O", "2a", 0.1956, 0, 0.0952], ["O", "2a", 0.5665, 0, 0.2866], ["O", "4b", 0.1587, 0.1699, 0.5666], ["O", "4b", 0.3182, 0.4281, 0.417], ["O", "4b", 0.3275, 0.264, 0.9432], ["O", "4b", 0.4427, 0.1442, 0.7507]], "relaxed_in": "r²SCAN", "starting_structure": "a calculated one from the Open Quantum Materials Database"}, "values": {"conductivity_W_per_m_K": 1.3, "conductivity_by_axis_W_per_m_K": {"a": 1.1, "b": 1.1, "c": 1.7}, "isotopically_pure_conductivity_W_per_m_K": 1.3, "conductivity_in_100_nm_grains_W_per_m_K": 1.2, "conductivity_by_axis_within_one_100_nm_grain_W_per_m_K": {"a": 1.0, "b": 0.97, "c": 1.5}, "frequency_below_which_heat_is_carried_in_100_nm_grains_cm-1": {"50%": 74, "90%": 203}, "percent_of_heat_by_the_lowest_three_branches_in_100_nm_grains": 42, "lattice_thermal_diffusivity_mm2_per_s": 0.64, "isochoric_heat_capacity_MJ_per_m3_K": 2.03, "heat_carriers": {"median_free_path_nm": null, "median_speed_km_per_s": 2.3, "median_lifetime_ps": null, "percent_of_heat_capacity_that_carries_half_the_heat": null}, "frequency_below_which_heat_is_carried_cm-1": {"50%": 66, "90%": 190}, "percent_of_heat_by_frequency_cm-1": {"0 to 50": 40, "50 to 100": 29, "100 to 150": 17, "150 to 200": 5, "200 to 250": 2, "250 to 300": 1, "300 to 350": 1, "over 350": 5}, "percent_of_heat_by_branch": {"1": 15, "2": 24, "3": 9, "4": 8, "5": 5, "6": 5, "7 to 54": 34}, "modes_that_carry_the_most_heat": [{"branch": 2, "at": "q = (0, 0, 1/13)", "equivalent_wavevectors": 2, "frequency_cm-1": 21, "speed_km_per_s": 3.1, "lifetime_ps": null, "percent_of_heat": null}, {"branch": 1, "at": "q = (0, 1/3, 0)", "equivalent_wavevectors": 2, "frequency_cm-1": 14, "speed_km_per_s": 2.1, "lifetime_ps": null, "percent_of_heat": null}, {"branch": 2, "at": "q = (0, 1/3, 0)", "equivalent_wavevectors": 2, "frequency_cm-1": 20, "speed_km_per_s": 2.9, "lifetime_ps": null, "percent_of_heat": null}, {"branch": 1, "at": "q = (0, 0, 1/13)", "equivalent_wavevectors": 2, "frequency_cm-1": 17, "speed_km_per_s": 2.5, "lifetime_ps": null, "percent_of_heat": null}, {"branch": 2, "at": "q = (1/5, 0, 0)", "equivalent_wavevectors": 2, "frequency_cm-1": 24, "speed_km_per_s": 2.7, "lifetime_ps": null, "percent_of_heat": null}, {"branch": 2, "at": "q = (1/5, 0, −1/13)", "equivalent_wavevectors": 2, "frequency_cm-1": 26, "speed_km_per_s": 2.7, "lifetime_ps": null, "percent_of_heat": null}, {"branch": 1, "at": "q = (0, 1/3, 1/13)", "equivalent_wavevectors": 4, "frequency_cm-1": 26, "speed_km_per_s": 2.7, "lifetime_ps": null, "percent_of_heat": null}, {"branch": 4, "at": "q = (1/5, 0, −1/13)", "equivalent_wavevectors": 2, "frequency_cm-1": 53, "speed_km_per_s": 5.2, "lifetime_ps": null, "percent_of_heat": null}], "heat_capacity_weighted_anharmonic_linewidth_percent_of_frequency": 4.7, "cubic_forces_at_classical_thermal_displacements_percent_of_harmonic": 15, "four_phonon_percent_of_heat_carrying_phonons_scattering": 29, "tunnelling_percent_of_conductivity": 28}, "ground_state": {"method": "r²SCAN", "program": "dft", "energy_above_hull_meV_per_atom": 9, "magnetic_order": "none"}, "notes_on_the_results": {"notes": ["The isotopes' scattering is by Tamura's formula, with each atom's density of modes from our own sum over 18,518 wavevectors, in place of phono3py's widths.", "The four-phonon rates are our own sum of the golden rule. Beside the quartic constants, their amplitude has the cubic ones in second order, which cancel much of the quartic term where stiff bonds swing.", "Resonances, which the three-phonon rates already count, are subtracted from the four-phonon ones, and a rate that then falls below zero is set to zero.", "The conductivity along b may not be converged, since the mesh of phonons has no more wavevectors along b than the coarser one that checks it.", "The value along a is rough, since in the relaxation-time approximation it changes by 21% between a coarser mesh of phonons and this one.", "In a piezoelectric crystal single modes' lifetimes are sensitive to the dynamical quadrupoles, which are left out. So the listed modes have no lifetimes or shares of the heat, and only the speed is given for the carriers.", "The conductivity would be 53% higher without four-phonon scattering, and 1% lower in the relaxation-time approximation.", "Our own correction for the longest sound waves, which phono3py's mesh samples poorly, gives 10% of the conductivity.", "The grains' walls are taken to scatter every phonon. The conductivity in grains includes 0.36 W/(m K) of tunnelling, which was calculated again with the walls' scattering added to the modes' widths. The values by axis within one grain include tunnelling.", "Tunnelling isn't calculated again for the mean values without four-phonon scattering and with one isotope of each element, but is held at 0.36 W/(m K).", "By the fitted force constants, the lowest optical mode at Γ is 52 cm⁻¹, with 45% of its kinetic energy on Sr (30% on Sr2 and 16% on Sr1), 33% on O and 21% on La; and the lowest mode of the waves that double the cell, at the zone-boundary point q = (1, 0, 0) ≡ (0, 1, 0), is 36 cm⁻¹, moving the atoms mostly along c, with 70% of its kinetic energy on Sr (44% on Sr1 and 26% on Sr2) and 27% on O (11% on O4). Under 40 cm⁻¹ the fit can be off by tens of cm⁻¹, and can hide a weak instability. A mode can be low because its atoms are heavy, so these shares needn't show which atom is held most loosely.", "At 300 K its phonons are strongly damped. Heat then also shifts their frequencies, which is left out, and can change the value by a third or more.", "A separate calculation of its harmonic spectrum, by frozen waves, found no imaginary mode at its own wavevectors."]}, "run_times": {"this_property": ["Drawing of randomly displaced supercells: 3 s on 4 vCPUs (AMD EPYC).", "r²SCAN single point, 93 runs: from 12 s (54 atoms, 4 k-points) to 1.7 min (90 atoms, 4 k-points) on 4 vCPUs, summing to 51 min.", "r²SCAN single point, 48 runs: from 7 s (72 atoms, 4 k-points) to 28 s (90 atoms, 4 k-points) on 16 vCPUs, summing to 9.4 min.", "r²SCAN single point, 5 runs (90 atoms, 2×2×2 k-mesh): 3 s each on one H100 GPU, summing to 16 s.", "r²SCAN DFPT permittivity and Born charges with their ground state (18 atoms, 45 k-points, further k-points of its own for the field's response): 4 s on one H100 GPU.", "phono3py and our own script, phonon Boltzmann transport with three-phonon scattering and randomly sampled four-phonon processes, after a fit of force constants to given forces (18 atoms, 390 three-phonon q-points): 16 min on 16 vCPUs (Intel Xeon).", "Together these used 10 vCPU-hours and 19 s of an H100."]}}